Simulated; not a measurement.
{"formula": "Ni12AlSb3", "space_group": "P4/mmm", "property": "optical response and colour of a metal", "method": {"name": "r²SCAN", "program": "dft", "known_error": "In our tests on 21 metals, its reflectance near 633 nm missed the measured one by 4 percentage points in the median, but by 19 to 28 in copper, TiN and AuAl₂, and in an earlier test by 38 in VN."}, "notes": ["The spectrum is that of independent particles, without local fields or spin–orbit coupling. The free electrons' damping isn't calculated, but taken as 0.1 eV. The transitions between bands are smeared by 0.1 eV, and their lifetimes, which would smooth peaks and dips, are left out.", "A reflectance is a flat surface's at normal incidence, and the colour is that of its mirror reflection in daylight. They and ε are means over polarisations. The film is free-standing and has that mean ε, and the sunlight is AM1.5G. The sphere is far smaller than the wavelength, and a value for a range is a mean over photon energy.", "The lowest plasmon is taken as the first energy at which ε₁ rises through zero with an ε₂ under 2, or under 5 if that zero is sharp. The strongest peak of energy loss can lie far higher. Over 8 eV ε₁ often grazes zero, so the plasmon can be many eV wide, and another zero could have counted. Its energy hasn't been tested against measurement."], "structure": {"cell": {"a": 3.661, "c": 14.506}, "sites": [["Ni", "1a", 0, 0, 0], ["Ni", "1b", 0, 0, 0.5], ["Ni", "2g", 0, 0, 0.2471], ["Ni", "4i", 0, 0.5, 0.117], ["Ni", "4i", 0, 0.5, 0.3724], ["Al", "1c", 0.5, 0.5, 0], ["Sb", "1d", 0.5, 0.5, 0.5], ["Sb", "2h", 0.5, 0.5, 0.242]], "relaxed_in": "r²SCAN", "starting_structure": "a calculated one from the Alexandria database"}, "values": {"unscreened_plasma_energy_of_free_electrons_eV": 2.69, "least_unscreened_plasma_energy_over_polarisations_eV": 2.08, "polarisation_of_plasmon_and_onset": "across c", "lowest_plasmon_eV": 17.33, "interband_onset_eV": null, "reflectance_percent": {"450 nm": 50, "550 nm": 61, "633 nm": 67, "650 nm": 68}, "permittivity_at_633_nm": {"ε1": -12, "ε2": 23}, "interband_ε2": {"0.5 eV": 31, "0.75 eV": 51, "1 eV": 51, "1.25 eV": 50, "1.5 eV": 47, "2 eV": 21, "3 eV": 9.1, "5 eV": 8.3}, "plasmonic_quality_−ε1/ε2_at_633_nm": 0.54, "colour_CIELAB": {"L*": 83, "a*": 1, "b*": 11, "C*": 11}, "sunlight_absorbed_by_an_opaque_piece_percent": 38, "daylight_through_a_10_nm_film_percent": 26, "width_of_hyperbolic_range_eV": 0.0, "absorption_of_a_small_sphere_in_water_um2_per_um3": {"400 to 700 nm": 20, "700 to 1350 nm": 3.1}, "mean_interband_ε2_from_800_to_2500_nm": 48}, "ground_state": {"method": "r²SCAN", "program": "dft", "energy_above_hull_meV_per_atom": 24, "magnetic_order": "none"}, "notes_on_the_results": {"notes": ["The free electrons' plasma energy is 2.69 eV (3.0 across c and 2.1 along c). The plasmon is given for light polarised across c, where the crystal conducts best. That polarisation's ε₁ first rises through zero at 0.44 eV, but with an ε₂ of 39 that is too damped to count as a plasmon. The lowest zero that is sharp, or has little loss, is the plasmon at 17.33 eV.", "Up to 8 eV, the mean ε₂ of the transitions between bands has local peaks of 54 at 0.9 eV and 11 at 4.0 eV. For light polarised across c, the ε₂ of the transitions between bands is already over 1 at 0.3 eV, the lowest energy that is looked at, so no onset is given. A clear window, in which it stays under 1 just above the plasmon, is looked for only where the plasmon lies under 5 eV.", "Between 0.5 and 5 eV, a small sphere of it in water absorbs with its most prominent peak at 3.16 eV, where its cross-section for each volume is 36 μm² per μm³ and ε is −0.59 + 8.2i. By 5 eV that cross-section has risen further, to 51. The sphere's plasmon needs ε₁ near −3.5 and a small ε₂.", "From 5.27 eV to 5.52 eV, ε₁ is negative for one polarisation and positive for another, and that is the widest of several such stretches. But to count as hyperbolic it has to be larger in size than ε₂ in both, and no such range is 0.05 eV wide. Within that stretch it comes nearest at 5.44 eV, where ε is 0.58 + 9.5i across c and −0.55 + 8.7i along c."]}, "run_times": {"this_property": ["r²SCAN single point with independent-particle optics (16 atoms, 288 k-points, 260 bands, k·p interpolation between the k-points): 4.2 min on 4 vCPUs (AMD EPYC)."]}}